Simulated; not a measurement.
{"material": "amorphous Al₃O₃N", "defect": "interstitial Li", "method": "These results are calculated by density functional theory, in the hybrid HSE06 unless a key names another functional. The film is modelled by 6 periodic cells, with no surface, which were chosen from 12 for a low energy and a wide gap. First the learned potential PET-MAD-S 1.6 quenched them from the melt at about 60 K/ps, with springs to keep hot anions from pairing. r²SCAN then aged each by keeping whichever of over 100 local disturbances lowered it, and r²SCAN+rVV10 relaxed it to zero stress. Plain r²SCAN then relaxed its atoms once more. Each site is a random hollow of a cell. The film only relaxes about the defect, and isn't melted or annealed with it, so an impurity that was there during growth may be bonded otherwise. The search can move the defect by a bond or more, and to another place at each charge. Our plane-wave PAW DFT code relaxed each charge at fixed volume and spin, first in r²SCAN (500 eV) from distorted starts and from the neighbouring charges' structures, and then in HSE06 (450 eV) from the best of those, at the k-point (¼, ¼, ¼), with Γ too for the band edges. Spin–orbit coupling and zero-point motion are left out. Charged cells have Kumagai and Oba's correction, and vertical levels that of Gake et al., both in our own code, with the film's dielectric constants from perturbation theory in r²SCAN, at Γ in one to three of its cells.", "known_error": "In our tests, mostly on vacancies, H and main-group guests in oxides and nitrides, a site's thermodynamic level in HSE06 moved by 0.05 eV in VASP at the same structures (root mean square), by 0.2 in a cell four times as large, and by 0.2 with 60% more starts, which moved a mean of six sites by 0.1. Most hardly moved, and a few by 1 eV or more. Those starts moved HSE06's vertical levels by 0.4 eV, and formation energies in both HSE06 and r²SCAN by 0.2, apart from two sites in Si₃N₄. Where we compared them, HSE06's gaps of such cells lay from about 1.5 eV under measured ones (SiO₂ and AlN) to about 1 over (Nb₂O₅), so whether a level near an edge is in a real film's gap isn't settled.", "check_against_measurements": "We found no measured level of an identified defect in an amorphous nitride. In HSE06, eleven vertical levels in amorphous oxides were 0.9 eV from measured absorption, photoemission and detrapping energies (root mean square), which misses our bar of 0.6, though an absorption also has the attraction that these leave out. The error in a change was 1.2 eV, against 2.1 for predicting none. HSE06's thermodynamic levels in two silicate glasses failed against redox potentials in melts: under 80% of pairs were in order, and changes were worse than predicting none. A melt compensates each charge and these cells don't, and the errors follow the defect's charge, by about 1 eV for each unit.", "definitions": "A level is the Fermi level at which two relaxed charges are equal in energy, whatever barrier lies between them. A vertical level keeps the atoms of its first charge, and has no attraction between electron and hole. Each method's edges are its own highest filled and lowest empty levels of the same cell with nothing added. They can be tail states, and they and the film's own traps can lie on the miscoordinated atoms that a fast quench leaves. U is the level at which a charge gains an electron less that at which it loses one. It is given only at sites where every carrier is on or beside the defect, and the spin on the Li changes in both steps with no bond between anions made or broken, so its mean needn't be the difference of the mean levels. A carrier counts as spread if under about half of it lies in a sphere of 15 atoms' volume. So small a cell can't hold a shallow, hydrogen-like state. A state with no unpaired electron is spin-restricted. Each method has its own state of each charge, which is the lowest that it found, except that one with a spread carrier has to be 0.7 eV lower to count, and one with a carrier trapped elsewhere 0.5 eV. Charges that weren't tried can be lower, as the film itself can trap further carriers. A bond is any contact within 0.45 Å of the covalent radii's sum that no third atom bridges at over 80°. Formation energies have the Fermi level at the method's own valence edge, and exchange atoms with bcc Li. They leave out what the glass itself gained, where undoing the defect shows a gain. If the Li held all the change, its formal valence would be the charge.", "charges_tried": ["+1", "0"], "sites": 6, "levels": [{"charges": "+1/0", "above_valence_edge_in_hse06_ev": {"mean": 4.55, "standard_deviation": 0.49, "sites": 6}, "below_conduction_edge_in_hse06_ev": {"mean": 0.02, "standard_deviation": 0.33, "sites": 6}, "above_valence_edge_by_site_in_hse06_ev": [4.93, 4.79, 4.58, 4.29, 4.98, 3.7], "above_valence_edge_where_all_carriers_are_on_or_beside_the_defect_in_hse06_ev": {"mean": 4.73, "standard_deviation": 0.39, "sites": 3}, "above_valence_edge_in_r2scan_ev": {"mean": 3.82, "standard_deviation": 0.47, "sites": 6}, "notes_on_hse06": ["At 3 of the 6 sites it lies above the conduction edge, so charge 0 is at best metastable.", "At 3 of the 6 sites a carrier lies mainly on the film's atoms beyond the defect's first neighbours at charge 0, in a trap that the film has anyway or that the defect made.", "At 1 of the 6 sites the spin changes on the atoms beside the Li, and hardly on the Li itself."]}], "vertical_levels": [{"from_charge": "0", "to_charge": "+1", "above_valence_edge_in_hse06_ev": {"mean": 2.94, "standard_deviation": 0.05, "sites": 2}, "below_conduction_edge_in_hse06_ev": {"mean": 1.65, "standard_deviation": 0.15, "sites": 2}, "above_valence_edge_by_site_in_hse06_ev": [2.91, null, null, null, 2.98, null], "notes_on_hse06": ["At 4 of the 6 sites there is no value, as a carrier lay away from the defect, the orbital nearest the gap wasn't the defect's, the changed state wasn't found on it, or a calculation failed. The mean leaves such sites out."]}], "states_in_hse06": [{"charge": "+1", "sites_where_it_is_the_lowest_of_the_charges_tried_somewhere_in_the_gap": 6, "sites_by_unpaired_electrons": {"0": 6}, "bonds_of_the_added_Li": {"O": {"mean_number": 2.7, "mean_length_angstrom": 2.0}, "N": {"mean_number": 1.3, "mean_length_angstrom": 2.23}, "Al": {"mean_number": 0.7, "mean_length_angstrom": 2.76}}, "formation_energy_in_r2scan_ev": {"mean": -3.08, "standard_deviation": 0.52, "sites": 6}}, {"charge": "0", "sites_by_where_its_carriers_lie": {"on or beside the defect": 3, "some trapped elsewhere in the film": 3}, "sites_where_it_is_the_lowest_of_the_charges_tried_somewhere_in_the_gap": 3, "sites_by_unpaired_electrons": {"1": 6}, "sites_by_element_with_most_spin": {"Al": 5, "Li": 1}, "the_guests_spin_and_bonds_are_of": "the 3 of these sites with no carrier elsewhere", "spin_on_the_added_Li_where_the_state_has_unpaired_electrons": {"mean": 0.16, "standard_deviation": 0.05, "sites": 3}, "bonds_of_the_added_Li": {"O": {"mean_number": 2.3, "mean_length_angstrom": 1.94}, "Al": {"mean_number": 1.3, "mean_length_angstrom": 2.69}, "N": {"mean_number": 1.0, "mean_length_angstrom": 2.21}}, "formation_energy_in_r2scan_ev": {"mean": 0.74, "standard_deviation": 0.53, "sites": 6}}], "film": {"cells": 6, "atoms_in_a_cell": {"Al": 48, "N": 16, "O": 48}, "atoms_of_all_its_cells_by_number_of_bonds_in_r2scan": {"Al": {"4": 186, "5": 93, "6": 9}, "N": {"3": 4, "4": 92}, "O": {"2": 8, "3": 255, "4": 25}}, "density_in_r2scan_rvv10_g_per_cm3": 3.16, "static_dielectric_constant_in_r2scan": 9.03, "electronic_dielectric_constant_in_r2scan": 3.19, "gap_in_hse06_ev": 4.57, "gap_in_r2scan_ev": 3.68, "cells_found_to_trap_one_hole_stably_with_nothing_added_in_hse06": "6 of 6", "level_of_that_hole_above_valence_edge_in_hse06_ev": {"mean": 0.97, "standard_deviation": 0.38, "sites": 6}, "cells_found_to_trap_one_electron_stably_with_nothing_added_in_hse06": "0 of 6"}, "run_times": ["a batch of r²SCAN relaxations in our DFT code, 46 runs (112 to 113 atoms): 11 to 591 s each on 16 vCPUs (AMD EPYC).", "a batch of r²SCAN single points in our DFT code, 6 runs (112 atoms): 9 to 14 s each on 16 vCPUs (AMD EPYC).", "a batch of HSE06 relaxations in our DFT code, 24 runs (112 to 113 atoms): 45 to 617 s each on 16 vCPUs (AMD EPYC).", "a batch of HSE06 single points in our DFT code, 8 runs (112 to 113 atoms): 21 to 62 s each on 16 vCPUs (AMD EPYC)."]}